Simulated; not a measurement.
{"formula": "Sr2LaBiO6", "space_group": "R-3", "property": "Seebeck coefficient against doping and temperature", "of": {"carriers": "electrons"}, "method": {"name": "Boltzmann equation at a constant relaxation time, on r²SCAN's bands with spin–orbit coupling", "program": "The DFT code and BoltzTraP2 26.3.1", "known_error": "In our only tests with gaps over 1 eV in r²SCAN, on three oxides and TiCoSb, whose gaps reach 2.2 eV, it fell short of all 14 measured coefficients, typically by a third."}, "notes": ["BoltzTraP2 interpolated the bands from 247 k-points that symmetry leaves distinct, and misses further points near the edges by about 2 meV.", "Each mass is that of one parabolic band with as many electrons and the same conductivity or Seebeck coefficient.", "The values without an axis are for grains of all orientations side by side.", "While one sign of carrier conducts, the coefficient depends on how the relaxation time changes with energy, and not on its length. The second set of values has scattering in proportion to the density of states, which in doped crystals missed measurements by more, nearly always falling short, and sometimes had the wrong sign.", "The highest power factor is sought among the dopings of 10¹⁷ to 10²¹ per cm³ that give the coefficient the carriers' own sign, and leave the Fermi level within 0.5 eV of the gap.", "Doping only moves the Fermi level in the static crystal's bands, which is crude at 10²¹ per cm³. Phonon drag and polarons are left out, and whether the crystal can be so doped or so heated isn't calculated.", "The remaining notes are on the crystal's structure and ground state.", "The gap in r²SCAN is typically 20 to 30% too narrow, by our tests."], "caution": "The crystal's structure or ground state is in some doubt; see the notes after the results.", "values": {"net_doping_per_cm3": [1e+18, 1e+19, 1e+20, 1e+21], "seebeck_coefficient_microvolt_per_K": {"300 K": [-545, -348, -165, -53], "600 K": [-642, -444, -252, -98], "900 K": [-699, -501, -306, -130]}, "seebeck_coefficient_with_scattering_by_density_of_states_microvolt_per_K": {"300 K": [-490, -294, -118, -10], "600 K": [-578, -380, -189, -36], "900 K": [-630, -432, -237, -66]}, "seebeck_coefficient_by_axis_microvolt_per_K": {"a": {"300 K": [-545, -348, -165, -53], "600 K": [-642, -444, -252, -98], "900 K": [-699, -501, -306, -130]}, "c": {"300 K": [-545, -348, -165, -53], "600 K": [-642, -444, -252, -98], "900 K": [-699, -501, -306, -130]}}, "conductivity_over_relaxation_time_1e18_per_ohm_m_s": {"300 K": [0.038, 0.37, 3.6, 29], "600 K": [0.034, 0.34, 3.3, 27], "900 K": [0.029, 0.29, 2.8, 24]}, "conductivity_over_relaxation_time_by_axis_1e18_per_ohm_m_s": {"a": {"300 K": [0.038, 0.38, 3.6, 29], "600 K": [0.034, 0.34, 3.3, 27], "900 K": [0.029, 0.29, 2.8, 24]}, "c": {"300 K": [0.037, 0.37, 3.6, 29], "600 K": [0.033, 0.33, 3.3, 27], "900 K": [0.029, 0.29, 2.8, 24]}}, "fermi_level_above_the_conduction_band_bottom_eV": {"300 K": [-0.1, -0.04, 0.04, 0.21], "600 K": [-0.26, -0.14, -0.01, 0.19], "900 K": [-0.44, -0.26, -0.08, 0.15]}, "conductivity_mass_in_electron_masses": {"300 K": [0.75, 0.75, 0.77, 0.96], "600 K": [0.84, 0.84, 0.86, 1.0], "900 K": [0.97, 0.97, 0.99, 1.2]}, "seebeck_mass_in_electron_masses": {"300 K": [1.5, 1.5, 1.5, 1.8], "600 K": [1.6, 1.6, 1.6, 1.8], "900 K": [1.6, 1.6, 1.6, 1.7]}, "highest_power_factor_over_relaxation_time_1e10_W_per_m_K2_s": {"300 K": 10, "600 K": 28, "900 K": 42}, "doping_at_that_power_factor_per_cm3": {"300 K": 2e+20, "600 K": 5e+20, "900 K": 6e+20}, "seebeck_coefficient_at_that_power_factor_microvolt_per_K": {"300 K": -134, "600 K": -139, "900 K": -162}, "gap_of_these_bands_eV": 2.84}, "structure": {"cell": {"a": 6.171, "c": 14.701}, "sites": [["Sr", "6c", 0, 0, 0.2668], ["La", "3a", 0, 0, 0], ["Bi", "3b", 0, 0, 0.5], ["O", "18f", 0.0339, 0.4204, 0.251]], "relaxed_in": "r²SCAN", "starting_structure": "a calculated one from the Open Quantum Materials Database"}, "ground_state": {"method": "r²SCAN", "program": "dft", "energy_above_hull_meV_per_atom": 20, "magnetic_order": "none"}, "notes_on_the_results": {"notes": ["The bands have a gap of 2.84 eV, against a gap of 2.83 eV without spin–orbit coupling. r²SCAN puts empty f bands too low and filled ones too high, so these results would be unreliable if the narrow f bands of La lay near a band edge, which this calculation doesn't tell.", "Within 0.3 eV of their bottom, the conduction bands have minima at the zone-boundary point k = (0, 0.5, 1) (3 valleys) and at Γ (one valley, 0.16 eV higher). Here k is in the reciprocal axes of the conventional cell. Valleys with a barrier of under 15 meV between them count as one.", "The remaining notes are on the crystal's structure and ground state.", "The crystal lies 20 meV per atom above another structure of this formula, one from the Materials Project in space group P2_1/c."]}, "run_times": {"this_property": ["r²SCAN+SOC single point with band energies, 3 runs (10 atoms, 4×4×4 k-mesh): from 7 s (bands at 54 k-points) to 32 s (bands at 193 k-points) on 16 vCPUs, summing to 51 s.", "BoltzTraP2, band interpolation and Boltzmann transport (10 atoms, 11 bands, 247 irreducible k-points): 5 s on 4 vCPUs (Intel Xeon).", "BoltzTraP2, band interpolation and search for valleys (10 atoms, 11 bands, 247 irreducible k-points): 2 s on 4 vCPUs (Intel Xeon).", "Together these used 14 vCPU-minutes."]}}